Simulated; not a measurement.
{"formula": "TaVF6", "space_group": "R-3m", "property": "magnetic ordering temperature, exchange couplings and magnons", "method": {"name": "r²SCAN+U (U = 1 eV on V) fit to collinear orders' energies, with a classical Monte Carlo", "program": "The DFT code and UppASD 6.0.2", "known_error": "On oxides and fluorides with a U it was mostly too low, and came within a quarter of the measured ordering temperature for 7 of 9 in our first test but only 1 of 11 in a second, where it gave 0.1 to 2 times the measured one, and it was far too high for a ferromagnetic iodide."}, "notes": ["The couplings are from the energies of collinear orders, with the relaxed crystal held. 15 runs were made, in cells of up to 32 atoms. The k-meshes have 36 to 175 points.", "In a ferrimagnet the Curie–Weiss temperature describes only the susceptibility far above the transition, and says little about the transition itself.", "The Curie–Weiss temperature is much rougher than an ordering temperature, and can have the wrong sign where couplings compete.", "A coupling's neighbours are the number of such pairs that an atom of its first site has, on average.", "With a U the couplings and magnons may still be too strong. Classical spins order too low, which can hide that in the temperature.", "The values leave out spin–orbit coupling.", "The remaining notes are on the crystal's structure and ground state.", "With spin–orbit coupling a gap in r²SCAN+U is usually too narrow, so it needn't be nearer the real one than the gap without.", "The magnetic orders were compared without spin–orbit coupling, which is strong on Ta, and can change which is lowest.", "r²SCAN+U can choose the wrong magnetic order, or give one to a crystal that really has none."], "caution": "The crystal's structure or ground state is in some doubt; see the notes after the results.", "values": {"curie_temperature_K": 47, "mean_field_temperature_K": 71, "curie_weiss_temperature_K": -71, "model_keeps_the_order": true, "magnon_bandwidth_meV": 43, "spin_wave_stiffness_meV_Å2": 79, "exchange_stiffness_pJ_per_m": 0.48, "mean_spins_with_what_they_induce_μB": {"Ta": 1.0, "V": 3.0}, "chief_couplings": [{"pair": "Ta–V", "distance_Å": 4.04, "neighbours": 6, "spins": "opposed", "J_meV": -3.57}, {"pair": "Ta–V", "distance_Å": 6.55, "neighbours": 2, "spins": "opposed", "J_meV": 0.07}, {"pair": "V–V", "distance_Å": 5.54, "neighbours": 6, "spins": "parallel", "J_meV": -0.57}, {"pair": "V–V", "distance_Å": 5.89, "neighbours": 6, "spins": "parallel", "J_meV": -0.44}, {"pair": "Ta–Ta", "distance_Å": 5.89, "neighbours": 6, "spins": "parallel", "J_meV": -0.06}]}, "structure": {"cell": {"a": 5.892, "c": 13.105}, "sites": [["Ta", "3a", 0, 0, 0], ["V", "3b", 0, 0, 0.5], ["F", "18h", 0.1664, 0.8336, 0.5896]], "relaxed_in": "r²SCAN+U (U = 1 eV on V)", "starting_structure": "a calculated one from the Alexandria database"}, "ground_state": {"method": "r²SCAN+U", "program": "dft", "energy_above_hull_meV_per_atom": 82, "magnetic_order": "ferrimagnetic"}, "notes_on_the_results": {"notes": ["They are fitted to E = −Σ J e·e over pairs of unit vectors, so a positive J favours parallel spins. There are 7 couplings, out to 7.1 Å, which take in those of longer bonds. Of the couplings, 2 are too small to tell from none, and taken as none. The fit misses the energies by 0.06 meV per spin, where those energies span 21 meV per spin.", "All of one atom's couplings add up to: Ta +20.9, V +15.2 meV. In such a sum each counts as positive where it favours this order. In the model, parallel spins lie 21 meV per spin above this order, with the structure held.", "In the model this order is stable against every small turn, so no spiral, canting or other order lies lower.", "The magnons are from linear spin-wave theory without anisotropy. Their stiffness is the geometric mean of three principal values that run from 64 to 88 meV Å².", "With the same couplings, quantum spins that all had one S would have mean-field and Curie–Weiss temperatures (S + 1)/S times as large as these classical ones. But the model's moments differ in size, and if the real spins do too, no such factor holds.", "The remaining notes are on the crystal's structure and ground state.", "Another structure of this formula, one built by analogy with a form of NbVF₆, in space group P-1, lies 7 meV per atom below the crystal.", "The crystal has moments on Ta, which has no U, and in our tests on such compounds the gap in r²SCAN+U was typically a third of HSE06's."]}, "run_times": {"this_property": ["r²SCAN+U single point, 5 runs (spin-polarised): from 10 s (8 atoms, 175 k-points) to 32 s (16 atoms, 108 k-points) on 4 vCPUs (AMD EPYC), summing to 93 s.", "r²SCAN+U single point, 10 runs (spin-polarised): from 9 s (16 atoms, 72 k-points) to 24 s (32 atoms, 36 k-points) on 16 vCPUs (AMD EPYC), summing to 2.5 min.", "UppASD, classical Heisenberg Monte Carlo temperature scan with the model's ground state and spin waves (2 spins and 17 couplings per cell, supercells of some thousands of spins): 28 s on 16 vCPUs (AMD EPYC).", "Together these used 54 vCPU-minutes."]}}